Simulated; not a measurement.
{"formula": "PbTe", "space_group": "Fm-3m", "property": "the optical frequencies, with the atoms that move in each", "method": {"name": "lattice dynamics at Γ, starting from the crystal as relaxed in rev-vdW-DF2", "program": "VASP 6.6.1", "run_in": "rev-vdW-DF2", "as_run": ["VASP calculated the vibrations at Γ from displacements in rev-vdW-DF2, for the relaxed crystal."], "in_general": "The harmonic frequencies at the zone centre of the primitive cell are calculated in the ground state's own method and magnetic order, for a metal or an insulator. They leave out the longitudinal shift, anharmonicity and the rest of the zone, so they can't show that a crystal is stable. Against 15 or more crystals' measurements, r²SCAN's and HSE06's highest frequency was typically 2 or 3% off, more if soft. Our DFT code gives the force constants, or VASP the forces on displaced atoms, from which our own scripts take them. The scripts impose the crystal's symmetry and the acoustic sum rule, and find the modes."}, "notes": ["VASP calculated the vibrations at Γ from displacements in rev-vdW-DF2, for the relaxed crystal."], "structure": {"cell": {"a": 6.518}, "sites": [["Pb", "4a", 0, 0, 0], ["Te", "4b", 0.5, 0.5, 0.5]], "relaxed_in": "rev-vdW-DF2", "starting_structure": "a measured one from the Crystallography Open Database"}, "values": {"lowest_optical_vibration_at_Γ_in_cm⁻¹": 38, "highest_vibration_at_Γ_without_the_longitudinal_shift_in_cm⁻¹": 38}, "notes_on_the_results": {"notes": ["Optical vibrations at Γ in cm⁻¹: 38 (×3). Its kinetic energy is 62% Te and 38% Pb. In a polar crystal these are the transverse frequencies.", "Each element's frequency in cm⁻¹, if one of its atoms moved in every primitive cell, all in step, with the other atoms held, as a root mean square over sites and directions: Pb 24 and Te 30. The root mean square of all the frequencies at Γ, with the three acoustic ones as zero, is 27 cm⁻¹."]}, "run_times": {"this_calculation": ["VASP, rev-vdW-DF2 forces in one displaced cell for Γ phonons, 4 runs (2 atoms): from 33 s (8×8×8 k-mesh) to 49 s (13×13×13 k-mesh) on 16 vCPUs (AMD EPYC), summing to 2.8 min."]}}